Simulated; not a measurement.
{"formula": "Rb2RuBr4Cl2", "space_group": "C2/m", "property": "relaxed structure and formation energy", "method": {"name": "r²SCAN+rVV10", "program": "dft"}, "notes": ["The hull is built from a list of measured and predicted phases of these elements, in the same method. Most of those were relaxed by a learned potential and then loosely by DFT, which in a few left the potential's cell as it was.", "In our tests the cohesive energies of 22 transition metals missed by 0.4 eV per atom on average, and a compound carries its elements' errors in proportion.", "The formation energy is relative to bcc Rb, hcp Ru, solid Br₂ and Cl₂ molecules.", "Our list of phases has no other structure of this formula, so none was compared.", "Its gap is called direct or indirect in the zone of the magnetic cell, which is twice as large as the crystal's primitive cell and folds its bands.", "Without a U, the gap in r²SCAN+rVV10 of a compound with moments on an open d shell can be several times too narrow.", "The calculation leaves out spin–orbit coupling, which is strong on Ru, and can change or remove the moments, and with them the order and any gap.", "r²SCAN+rVV10 can choose the wrong magnetic order, or give one to a crystal that really has none."], "values": {"formation_energy_eV_per_atom": -1.272, "energy_above_hull_meV_per_atom": 33, "cohesive_energy_eV_per_atom": 3.15, "band_gap_eV": 0.45, "gap_is_direct": false, "least_direct_gap_eV": 0.48, "density_g_per_cm3": 4.14, "volume_Å3_per_atom": 29.54, "magnetic_order": "antiferromagnetic", "kind_of_order_is_decided_in_this_method": true, "net_moment_μB_per_formula_unit": 0.0, "dimensions_of_bonding": 3, "is_polar": false, "nearest_neighbours_Å": {"Ru–Cl": 2.29, "Ru–Br": 2.52, "Rb–Cl": 3.39}, "neighbours": {"Rb": "3 Cl (1 at 3.39 and 2 at 3.63 Å) and 8 Br at 3.53 to 3.67 Å", "Ru": "2 Cl at 2.29 Å and 4 Br at 2.52 Å [RuCl₂Br₄ octahedron]", "Br": "1 Ru at 2.52 Å and 4 Rb at 3.53 to 3.67 Å", "Cl": "1 Ru at 2.29 Å and 3 Rb (1 at 3.39 and 2 at 3.63 Å)"}, "lowest_mixture_of_other_formulas": [{"formula": "Rb2RuBr6", "space_group": "I4/mmm", "share_of_atoms": 0.667, "formation_energy_eV_per_atom": -1.167, "structure_is_from": "Alexandria"}, {"formula": "Rb2RuCl6", "space_group": "I4/mmm", "share_of_atoms": 0.333, "formation_energy_eV_per_atom": -1.579, "structure_is_by_analogy": true}], "energy_above_that_mixture_meV_per_atom": 33}, "structure": {"cell": {"a": 12.235, "b": 7.247, "c": 6.101, "beta": 100.61}, "sites": [["Rb", "4i", 0.3515, 0, 0.2254], ["Ru", "2a", 0, 0, 0], ["Br", "8j", 0.104, 0.2454, 0.2464], ["Cl", "4i", 0.1363, 0, 0.7876]], "relaxed_in": "r²SCAN+rVV10", "before_relaxation": {"source": "a calculated one from the Alexandria database", "space_group": "C2/m", "cell": {"a": 12.772, "b": 7.286, "c": 6.539, "beta": 99.06}, "sites": [["Rb", "4i", 0.3449, 0, 0.2137], ["Ru", "2a", 0, 0, 0], ["Br", "8j", 0.0939, 0.2435, 0.2338], ["Cl", "4i", 0.1402, 0, 0.8075]]}}, "notes_on_the_results": {"notes": ["DFT reaches this structure both by itself and after a learned potential has taken the relaxation's first steps. No distortion of lower symmetry was looked for, except any that an order of spins or orbitals brings, so the crystal may be unstable against one."], "on_the_method": {"known_error": "On compounds with a large volume per atom in our tests, it missed measured formation enthalpies by 0.06 eV per atom and volumes by 1.7% on average. Its competing phases and elements may have used any of our builds. Put on one zero, their energies agreed within 0.13 meV per atom in nine of ten, but about one magnetic run in fifty ended in another state."}}, "run_times": {"relaxation_and_ground_state": ["The learned potential PET-MAD, first guess at the structure, which DFT may not use (9 atoms): 12 s on 4 vCPUs (AMD EPYC).", "r²SCAN+rVV10 single point, 7 runs (9 atoms): from 9 s (48 k-points, light settings) to 23 s (64 k-points, spin-polarised, light settings) on 4 vCPUs, summing to 93 s.", "r²SCAN+rVV10 single point, 14 runs (spin-polarised): from 5 s (9 atoms, 72 k-points, light settings) to 20 s (18 atoms, 32 k-points, light settings) on 16 vCPUs, summing to 2.9 min.", "r²SCAN+rVV10 relaxation, 4 runs (9 atoms, spin-polarised): from 7 s (32 k-points, 5 steps) to 73 s (160 k-points, 9 steps) on 16 vCPUs, summing to 99 s.", "r²SCAN+rVV10 single point with band energies, 3 runs (18 atoms, 72 k-points, spin-polarised): from 22 s (bands at 17 k-points) to 59 s (bands at 91 k-points) on 16 vCPUs (Intel Xeon), summing to 1.9 min.", "Together these used 1.8 vCPU-hours."]}}